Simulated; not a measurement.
{"material": "amorphous Hf₀.₉Y₀.₁O₁.₉₅ on Ge", "family": "amorphous insulators on silicon, germanium and other cubic channels", "design": {"channel": "Ge", "host": "Hf", "guest": "Y", "share": 0.1, "nitrogen": 0}, "what": "one cell of amorphous Hf₀.₉Y₀.₁O₁.₉₅", "formula": "Hf32Y4O70", "method": "Quenched from the melt with the learned potential PET-MAD, which also gave the vibrations, and relaxed with its cell in r²SCAN (our DFT code). The gap with vibrations is from one snapshot, so its difference from the gap at rest is noisy. A gap is at Γ. It passes over one filled level for every 20 anions, and up to as many empty ones that are spread over fewer than ten atoms. The optical permittivity is from r²SCAN in VASP.", "check_against_measurements": {"summary": "This method failed its check, against internal photoemission from one group on 12 channels and photoemission from seven groups on silicon. Between channels, a change in the insulator's conduction edge over the channel's valence edge was 0.68 eV off (root mean square), where 0.5 was allowed and predicting no change gives 0.70. A change of insulator was 0.69 eV off for electrons, against 0.64, and 0.87 for holes, against 0.92. Without silica, both were about twice as far off as predicting no change. Against internal photoemission, the conduction edges of insulators other than silica lay 0.5 eV too low on silicon, on average, and 0.5 eV too high on germanium. Barriers for holes were 0.7 eV too high on average, and Al₂O₃'s and HfO₂'s on silicon 0.9 to 2.3 eV too high. Nine of the alloy channels weren't compared, SiGe among them. The channel's gap, which the barrier for electrons subtracts, is unchecked, as are the density, the permittivity and the bonds.", "properties": {}}, "caveats": ["By our own rule, a cell is partly crystallised if its cations' strongest Bragg peak is over half a perfect crystal's. Glassy ones have 0.15 to 0.4 of it, and some lie between.", "The hybrid's gaps of these glasses can miss those of real films by about 2 eV either way. Silica's is 9.9 eV against a measured 8.9 (Afanas'ev and Stesmans, 2000)."], "quench_ps": 14.4, "partly_crystallised": false, "density_g_cm3": 9.005, "optical_permittivity_zz": 4.305, "gap_ev": {"r2scan": 4.566, "hse06": 5.646, "dielectric_dependent_pbe0": 6.238, "dielectric_dependent_pbe0_with_vibrations": 5.957}, "cations": {"Hf": {"anions_around": 6.656, "median_bond_angstrom": 2.126}, "Y": {"anions_around": 7.5, "median_bond_angstrom": 2.331}}, "largest_force_left_ev_angstrom": 0.049, "structure_from_learned_potential": {"lattice_angstrom": [[10.981, 0.0, 0.0], [0.0, 10.981, 0.0], [0.0, 0.0, 10.981]], "sites_fractional": [["Hf", 0.8766, 0.8963, 0.7308], ["Hf", 0.3481, 0.3747, 0.863], ["Hf", 0.4927, 0.8981, 0.3677], ["O", 0.0977, 0.09, 0.9115], ["O", 0.6429, 0.5036, 0.2802], ["Y", 0.142, 0.8619, 0.0574], ["O", 0.4344, 0.4464, 0.717], ["Hf", 0.4123, 0.1014, 0.6157], ["O", 0.5832, 0.9677, 0.5367], ["O", 0.321, 0.2396, 0.7055], ["O", 0.7434, 0.2624, 0.7861], ["O", 0.0459, 0.6813, 0.0235], ["O", 0.625, 0.6504, 0.7006], ["Y", 0.6245, 0.6148, 0.9007], ["O", 0.5266, 0.6202, 0.0738], ["O", 0.6164, 0.1211, 0.946], ["O", 0.5383, 0.4258, 0.5222], ["O", 0.7838, 0.4137, 0.5963], ["O", 0.0756, 0.0664, 0.1256], ["Hf", 0.0, 0.7177, 0.3298], ["O", 0.2006, 0.4325, 0.6479], ["Hf", 0.8725, 0.5624, 0.0771], ["O", 0.721, 0.4616, 0.0448], ["O", 0.3575, 0.5787, 0.4901], ["O", 0.195, 0.4491, 0.4107], ["Y", 0.4643, 0.0835, 0.0951], ["Hf", 0.4343, 0.7752, 0.0869], ["Hf", 0.2731, 0.0985, 0.3492], ["O", 0.1673, 0.3103, 0.8808], ["Hf", 0.5379, 0.5816, 0.4199], ["Hf", 0.6955, 0.1822, 0.2706], ["O", 0.3331, 0.9283, 0.0141], ["O", 0.552, 0.3835, 0.8965], ["O", 0.2188, 0.5484, 0.8775], ["O", 0.8984, 0.7239, 0.7848], ["O", 0.6783, 0.8569, 0.3236], ["Hf", 0.2805, 0.6166, 0.3201], ["O", 0.6812, 0.8902, 0.7716], ["O", 0.3496, 0.4397, 0.0423], ["Hf", 0.1877, 0.8719, 0.5745], ["Hf", 0.0041, 0.0129, 0.2987], ["O", 0.7644, 0.7042, 0.0127], ["O", 0.8466, 0.0201, 0.8669], ["O", 0.7957, 0.7989, 0.5876], ["Hf", 0.5208, 0.4526, 0.1442], ["Hf", 0.7617, 0.9321, 0.4705], ["O", 0.8551, 0.686, 0.2227], ["Hf", 0.923, 0.0944, 0.0092], ["O", 0.0997, 0.1888, 0.322], ["O", 0.2489, 0.0196, 0.6976], ["Hf", 0.3334, 0.8878, 0.8294], ["O", 0.3558, 0.9764, 0.4837], ["O", 0.8731, 0.9505, 0.1299], ["O", 0.9445, 0.5976, 0.4678], ["O", 0.0339, 0.9313, 0.6499], ["Hf", 0.8063, 0.6124, 0.6413], ["Hf", 0.66, 0.0732, 0.7761], ["O", 0.5667, 0.2025, 0.658], ["O", 0.4608, 0.7646, 0.8907], ["O", 0.5804, 0.2726, 0.141], ["O", 0.1653, 0.7188, 0.4342], ["O", 0.9204, 0.8696, 0.3942], ["O", 0.7213, 0.2992, 0.3985], ["Hf", 0.801, 0.4662, 0.3877], ["O", 0.8973, 0.2689, 0.9492], ["Hf", 0.6133, 0.3838, 0.6961], ["Hf", 0.5456, 0.8138, 0.6617], ["O", 0.3097, 0.1818, 0.1878], ["O", 0.1672, 0.8167, 0.8629], ["O", 0.7967, 0.1789, 0.1211], ["O", 0.4797, 0.9989, 0.7603], ["O", 0.9944, 0.2471, 0.6917], ["Hf", 0.1101, 0.5569, 0.5583], ["O", 0.359, 0.9594, 0.2507], ["Hf", 0.3477, 0.3976, 0.5504], ["Hf", 0.909, 0.3807, 0.7995], ["O", 0.9548, 0.3569, 0.4387], ["Hf", 0.7462, 0.8267, 0.1511], ["O", 0.9033, 0.4478, 0.2276], ["Hf", 0.1483, 0.1759, 0.7574], ["O", 0.1354, 0.9906, 0.4276], ["O", 0.5771, 0.8892, 0.1065], ["O", 0.4094, 0.4875, 0.2814], ["Hf", 0.0684, 0.3724, 0.2998], ["O", 0.3492, 0.2187, 0.47], ["O", 0.1345, 0.7044, 0.659], ["Hf", 0.1804, 0.5315, 0.0534], ["O", 0.8365, 0.0869, 0.3724], ["O", 0.9767, 0.496, 0.9346], ["O", 0.1243, 0.3605, 0.1188], ["O", 0.7586, 0.4976, 0.7981], ["O", 0.1098, 0.5719, 0.2404], ["O", 0.7981, 0.046, 0.6241], ["O", 0.4371, 0.7295, 0.2867], ["Hf", 0.1949, 0.2064, 0.0454], ["O", 0.9826, 0.5258, 0.6961], ["O", 0.3565, 0.8083, 0.6644], ["Hf", 0.0683, 0.6532, 0.8308], ["O", 0.2719, 0.6855, 0.1211], ["O", 0.5301, 0.7544, 0.4911], ["O", 0.562, 0.0701, 0.297], ["Y", 0.853, 0.2249, 0.5444], ["O", 0.7139, 0.6011, 0.4768], ["O", 0.0832, 0.8518, 0.2386], ["Hf", 0.7012, 0.284, 0.9802], ["O", 0.3548, 0.1988, 0.9551]]}, "structure_after_r2scan": {"lattice_angstrom": [[10.977, 0.042, 0.109], [0.042, 10.801, 0.163], [0.109, 0.163, 11.183]], "sites_fractional": [["Hf", 0.8743, 0.897, 0.7265], ["Hf", 0.3464, 0.3793, 0.8654], ["Hf", 0.497, 0.8985, 0.3685], ["O", 0.0973, 0.0797, 0.9138], ["O", 0.6451, 0.5088, 0.281], ["Y", 0.1289, 0.8661, 0.051], ["O", 0.4288, 0.4463, 0.7153], ["Hf", 0.4135, 0.1006, 0.6156], ["O", 0.5848, 0.9678, 0.5339], ["O", 0.3223, 0.2365, 0.7065], ["O", 0.7406, 0.2599, 0.7867], ["O", 0.0473, 0.6708, 0.0245], ["O", 0.6224, 0.6475, 0.7001], ["Y", 0.6278, 0.6192, 0.9015], ["O", 0.534, 0.6287, 0.0787], ["O", 0.6085, 0.1209, 0.9435], ["O", 0.5371, 0.4248, 0.5243], ["O", 0.7827, 0.4127, 0.5957], ["O", 0.0636, 0.0783, 0.1282], ["Hf", 0.0011, 0.7189, 0.3278], ["O", 0.1957, 0.4267, 0.6484], ["Hf", 0.874, 0.5572, 0.0746], ["O", 0.7179, 0.4599, 0.0445], ["O", 0.3568, 0.5796, 0.4905], ["O", 0.196, 0.4493, 0.4149], ["Y", 0.4636, 0.0895, 0.0968], ["Hf", 0.435, 0.7833, 0.09], ["Hf", 0.2794, 0.1009, 0.352], ["O", 0.1654, 0.3052, 0.8815], ["Hf", 0.5386, 0.583, 0.4209], ["Hf", 0.6956, 0.187, 0.2693], ["O", 0.326, 0.9326, 0.0144], ["O", 0.552, 0.3862, 0.8889], ["O", 0.2165, 0.5405, 0.8825], ["O", 0.8978, 0.7224, 0.7834], ["O", 0.6836, 0.8592, 0.3229], ["Hf", 0.2822, 0.6198, 0.3253], ["O", 0.6797, 0.8857, 0.7701], ["O", 0.3614, 0.4486, 0.0404], ["Hf", 0.191, 0.8683, 0.5772], ["Hf", 0.0127, 0.0171, 0.3033], ["O", 0.7672, 0.7025, 0.0144], ["O", 0.8441, 0.0218, 0.8587], ["O", 0.7959, 0.7992, 0.5863], ["Hf", 0.5233, 0.4587, 0.1502], ["Hf", 0.7632, 0.9346, 0.4669], ["O", 0.8579, 0.6818, 0.224], ["Hf", 0.9177, 0.0892, 0.0032], ["O", 0.1061, 0.1908, 0.3249], ["O", 0.248, 0.0167, 0.6979], ["Hf", 0.3319, 0.8855, 0.8328], ["O", 0.3589, 0.9741, 0.4859], ["O", 0.8812, 0.9307, 0.1066], ["O", 0.9438, 0.5991, 0.4665], ["O", 0.0348, 0.9281, 0.6472], ["Hf", 0.8039, 0.6116, 0.6381], ["Hf", 0.6575, 0.0729, 0.7786], ["O", 0.5668, 0.202, 0.6593], ["O", 0.4587, 0.7646, 0.8995], ["O", 0.5778, 0.2748, 0.1402], ["O", 0.1631, 0.7201, 0.4354], ["O", 0.9243, 0.8703, 0.3944], ["O", 0.7259, 0.3016, 0.3959], ["Hf", 0.8033, 0.471, 0.3846], ["O", 0.8896, 0.2689, 0.95], ["Hf", 0.6098, 0.3856, 0.6975], ["Hf", 0.545, 0.8147, 0.6586], ["O", 0.3049, 0.183, 0.1869], ["O", 0.1667, 0.8094, 0.8649], ["O", 0.785, 0.1621, 0.1156], ["O", 0.4793, 0.995, 0.7583], ["O", 0.9933, 0.2421, 0.6937], ["Hf", 0.1072, 0.555, 0.5588], ["O", 0.3651, 0.9619, 0.2535], ["Hf", 0.3469, 0.3964, 0.5531], ["Hf", 0.9036, 0.3776, 0.7962], ["O", 0.9581, 0.3605, 0.4371], ["Hf", 0.7463, 0.8218, 0.1495], ["O", 0.9066, 0.4436, 0.2254], ["Hf", 0.1487, 0.1751, 0.7598], ["O", 0.1413, 0.9891, 0.4277], ["O", 0.5783, 0.8958, 0.1094], ["O", 0.4085, 0.486, 0.2844], ["Hf", 0.0734, 0.3766, 0.3007], ["O", 0.351, 0.2197, 0.4717], ["O", 0.1376, 0.6985, 0.661], ["Hf", 0.1949, 0.5396, 0.0607], ["O", 0.8408, 0.0897, 0.3665], ["O", 0.9617, 0.4975, 0.9235], ["O", 0.1298, 0.3674, 0.1184], ["O", 0.7546, 0.4954, 0.7943], ["O", 0.1155, 0.5727, 0.2446], ["O", 0.796, 0.0455, 0.618], ["O", 0.4413, 0.7299, 0.2898], ["Hf", 0.1901, 0.2065, 0.0471], ["O", 0.9786, 0.5237, 0.6926], ["O", 0.3581, 0.8042, 0.6723], ["Hf", 0.0652, 0.6468, 0.8309], ["O", 0.2738, 0.694, 0.1269], ["O", 0.5281, 0.7536, 0.4934], ["O", 0.5627, 0.0762, 0.3036], ["Y", 0.8548, 0.2274, 0.5437], ["O", 0.7128, 0.6025, 0.4759], ["O", 0.0882, 0.8561, 0.2365], ["Hf", 0.6951, 0.2832, 0.9773], ["O", 0.3537, 0.2028, 0.9595]]}, "run_times": ["r²SCAN and HSE06 on the channel's crystal in our DFT code (8 atoms): 44 s on 16 vCPUs (Intel Xeon).", "melt, quench and vibrations of the glass with PET-MAD, 6 runs (106 atoms): 2,317 to 2,906 s each on 4 vCPUs (AMD EPYC).", "r²SCAN relaxation of the glass in our DFT code, 6 runs (106 atoms): 122 to 735 s each on 16 vCPUs (AMD EPYC, Intel Xeon).", "levels of the glass in our DFT code, once with HSE06 and twice with dielectric-dependent PBE0, 6 runs (106 atoms): 489 to 1,132 s each on 16 vCPUs (AMD EPYC, Intel Xeon).", "melt and quench of the insulator on the channel with PET-MAD, 10 runs (225 atoms): 771 to 1,167 s each on 16 vCPUs (AMD EPYC, Intel Xeon).", "r²SCAN relaxation of the stack in our DFT code, 10 runs (225 atoms): 442 to 1,958 s each on 16 vCPUs (AMD EPYC, Intel Xeon)."]}